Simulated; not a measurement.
{"formula": "LuNi2Al3", "space_group": "P6/mmm", "property": "electron–phonon coupling and superconductivity", "method": {"name": "Harmonic phonons and their coupling to the electrons by linear response in r²SCAN, without spin–orbit coupling, and then the isotropic Eliashberg equations, with an assumed μ* of 0.13, the conventional value (arXiv:cond-mat/9604124), which we take at the phonons' root mean square energy", "program": "dft", "known_error": "In our tests on 39 superconductors it gave 0.3 to 5.5 times the measured transition temperature, and typically 1.3 times, on 20 its λ was typically 1.5 times the value inferred from experiment, and a few metals that hardly superconduct, or don't, got transitions of up to 12 K."}, "notes": ["The mesh of phonons stands for a supercell 12 Å wide. The electrons' smearing of 0.4 eV, with which the phonons were calculated, can hide a weak charge-density wave. For the sums over the Fermi surface, the phonons and their coupling were interpolated onto a much denser mesh.", "With an eighth of the points on the mesh for the Fermi surface, λ comes out within 1%. The full mesh's density of states is within 3% of the converged one. The phonons' own mesh wasn't refined. At q = (0, 0, 0.5) and q = (0.5, 0, 0.5) in the reciprocal axes of the cell that is given, where a distortion would double the primitive cell, the phonons are merely interpolated, so an instability there could be missed.", "A transition temperature of zero means that none was found down to 0.1 K."], "caution": "The crystal's structure or ground state is in some doubt; see the notes after the results.", "values": {"electron_phonon_coupling_lambda": 0.24, "lambda_by_the_element_that_moves": {"Lu": 0.07, "Ni": 0.08, "Al": 0.09}, "three_lowest_branches_share_of_lambda_percent": 17, "most_strongly_coupled_share_of_the_zone_that_gives_half_of_lambda_percent": 48, "superconducting_temperature_K": 0.0, "superconducting_temperature_at_other_mu_star_K": {"0.10": 0, "0.16": 0}, "superconducting_temperature_anisotropic_K": 0.0, "sommerfeld_coefficient_with_phonon_enhancement_mJ_per_K2_per_mol_of_formula_units": 6.6, "states_of_both_spins_at_fermi_level_per_eV_per_atom": 0.38, "plasma_energy_eV": 4.3, "root_mean_square_fermi_speed_1e6_m_per_s": 0.54, "coupling_weighted_logarithmic_mean_phonon_energy_meV": 19, "coupling_weighted_root_mean_square_phonon_energy_meV": 25, "lambda_times_mean_square_phonon_energy_meV2": 150, "phonon_energy_below_which_half_of_lambda_lies_meV": 20, "highest_phonon_energy_meV": 52}, "structure": {"cell": {"a": 8.862, "c": 4.031}, "sites": [["Lu", "1a", 0, 0, 0], ["Lu", "2d", "1/3", "2/3", 0.5], ["Ni", "6l", 0.1808, 0.3616, 0], ["Al", "3f", 0.5, 0, 0], ["Al", "6k", 0.2985, 0, 0.5]], "relaxed_in": "r²SCAN", "starting_structure": "a calculated one from the Materials Project"}, "ground_state": {"method": "r²SCAN", "program": "dft", "energy_above_hull_meV_per_atom": 2, "magnetic_order": "none"}, "notes_on_the_results": {"notes": ["The remaining notes are on the crystal's structure and ground state.", "Learned potentials relaxed some other structures of this formula and put them higher, and DFT didn't calculate them, so one may still be lower."]}, "run_times": {"this_property": ["r²SCAN single point, 2 runs (18 atoms): 8 s (54 k-points) and 32 s (432 k-points) on 4 vCPUs (AMD EPYC).", "r²SCAN relaxation (18 atoms, 225 k-points, 4 steps): 17 s on 16 vCPUs (AMD EPYC).", "r²SCAN DFPT electron–phonon coupling with its ground state, Boltzmann resistivity and Eliashberg equations (18 atoms, 324 k-points, 12-point q-mesh, 6,144-point fine k- and q-mesh): 36 min on 60 vCPUs (Intel Xeon).", "Together these used 37 vCPU-hours."]}}